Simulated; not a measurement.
{"material": "Fm-3m Rh(111) on Fd-3m LaPt₂(111)", "family": "joints between two conductors", "design": {"substrate": "LaPt2", "film": "Rh", "fit": 1}, "method": "One abrupt interface between two stoichiometric slabs in vacuum, at 0 K, with the film strained to the substrate. Indices are on the axes of each space group's standard setting. Each crystal was relaxed beforehand in r²SCAN+rVV10 in VASP. The learned potential PET-MAD ranked its faces and endings, and with D3 chose the arrangement, and but for magnetic metals and some other magnets set the film's thinning and inner displacements and each slab's far face, which DFT holds as they are. r²SCAN+rVV10 in our DFT code (PAW, 480 eV, dipole correction) relaxed up to 6 Å on each side of the interface, and the same atoms of each slab alone, for up to three pairs of endings. The values are those of the pair with the highest work of separation less the cost of its two cuts, which is the potential's less what the bare slabs gain in DFT.", "check_against_measurements": {"summary": "The works were compared with published values for 30 pairs. The 6 pairs of solid elements, whose values rest on estimated surface energies, were 0.27 J/m² off (root mean square), but the 24 of a metal on a carbide, nitride or boride, mostly measured as liquid drops and then raised by 28% (the median by which the solid metals' calculated surface energies exceed their liquids' measured surface tensions), were 1.3 J/m² too high on average, and their differences hardly beat predicting none (1.15 against 1.26 J/m²). The work functions of 41 faces, nearly all of elements, were 0.31 eV off, and 0.11 eV too low on average. Works between other compounds, and the distance, are unchecked. About a fifth of the library was added after this comparison: most of its magnets, ordered alloys and semimetals, every crystal of over 24 atoms, and those with Pr, Nd or a noble gas.", "properties": {"work of separation": {"bar": "missed, with an error in a change of 1.18 J/m², against a bar of 0.45 and 1.44 for predicting no change", "least_change_taken_as_resolved": "1.45 J/m²"}, "contact potential": {"bar": "missed, with an error in a change of 0.41 eV, against a bar of 0.30 and 0.82 for predicting no change", "least_change_taken_as_resolved": "0.45 eV"}}}, "warnings": ["Nothing tests how far the two crystals would react in time, or whether this interface could be grown. Other faces, endings or oxygen contents can give very different values."], "substrate": {"formula": "LaPt2", "space_group": "Fd-3m", "lattice_lengths_A": [7.801, 7.801, 7.801], "face": "(111)", "cells_in_the_ending": 1, "outer_planes_before_relaxing": "La, Pt at 0.6 Å, La at 1.1 Å, Pt₃ at 2.8 Å", "on_the_relaxed_bare_face": "each element's outermost atom lies at a depth of 0.0 Å for La and 0.5 Å for Pt", "bare_work_function_eV": 3.43}, "film": {"formula": "Rh", "space_group": "Fm-3m", "lattice_lengths_A": [3.795, 3.795, 3.795], "face": "(111)", "cells_in_the_ending": 1, "outer_planes_before_relaxing": "Rh, Rh at 2.2 Å", "note": "The lattice lengths are the unstrained crystal's, and the bare levels the strained film's.", "bare_work_function_eV": 5.15}, "fit": "4 cells of Rh(111) on 1 of LaPt₂(111), with [01-1] along [10-1], in 26.3 Å² and 42 atoms; the film is strained by +2.8% and +2.8% in the plane and −1.3% along its normal", "values": {"work_of_separation_J_per_m2": 4.01, "shortest_distance_across_A": 2.36, "contact_potential_eV": 1.72}, "standard_errors": {}, "definitions": {"work_of_separation_J_per_m2": "The energy to part the interface into two relaxed slabs, with the film still strained.", "shortest_distance_across_A": "The shortest distance between an atom of the substrate and one of the film.", "contact_potential_eV": "The film's work function less the substrate's, on the bare faces that join."}, "search": ["the learned potential PET-MAD, with D3's dispersion, relaxed 48 placings of 3 pairs of endings, and has a work of separation of 4.22 J/m² for this one", "LaPt₂ ends, before relaxing and in one cell of its face, in La, Pt at 0.6 Å, La at 1.1 Å, Pt₃ at 2.8 Å"], "other_endings": ["in the same DFT with LaPt₂ ending in Pt, La at 0.6 Å, Pt₃ at 2.3 Å, which ranks 0.29 J/m² behind: contact potential +1.24 eV and work of separation 3.62 J/m², with a bare work function of 3.91 eV for LaPt₂ and Rh–Pt nearest across (its joined cell's furthest atom, of La, moved 0.20 Å)"], "bonding": "shortest distance across 2.36 Å (Rh–La, the film's atom first); contacts within 1.17 times their covalent radii and 0.7 Å of both atoms' shortest: Rh–La 15.2 per nm² at 2.36–3.08 Å, Rh–Pt 11.4 per nm² at 2.77 Å", "structure": {"cell_A": [[5.516, 0.0, 0.0], [-2.758, 4.777, 0.0], [0.0, 0.0, 38.4]], "symbols": "Pt Pt Pt La Pt La Pt Pt Pt La Pt La Pt Pt Pt La Pt La Rh Rh Rh Rh Rh Rh Rh Rh Rh Rh Rh Rh Rh Rh Rh Rh Rh Rh Rh Rh Rh Rh Rh Rh", "substrate_atoms": 18, "positions_from_the_learned_potential_A": [[4.16, 0.79, 7.09], [1.36, 0.79, 7.1], [2.76, 3.22, 7.1], [-0.0, 3.19, 8.14], [2.76, 1.59, 9.28], [5.51, 0.0, 9.76], [1.38, 2.39, 11.47], [-1.38, 2.39, 11.47], [2.76, 0.0, 11.47], [0.0, 0.0, 13.16], [-0.0, 3.19, 13.69], [2.75, 1.59, 14.33], [-1.4, 3.99, 15.92], [1.39, 3.99, 15.92], [-0.01, 1.58, 15.92], [2.74, 1.6, 17.86], [5.51, 0.0, 18.25], [-0.02, 3.18, 18.45], [0.0, 0.01, 31.31], [0.0, 1.6, 29.21], [4.14, 0.81, 27.08], [0.0, 0.01, 24.94], [-0.0, 1.56, 22.81], [4.16, 0.8, 20.51], [1.38, 2.4, 31.31], [1.38, 3.99, 29.21], [0.0, 3.2, 27.08], [1.39, 2.4, 24.9], [1.42, 4.02, 22.81], [0.01, 3.2, 20.84], [2.76, 0.01, 31.31], [2.76, 1.6, 29.21], [1.38, 0.81, 27.08], [2.76, 0.02, 24.9], [2.76, 1.6, 22.66], [1.36, 0.8, 20.51], [-1.37, 2.4, 31.31], [-1.38, 3.99, 29.21], [2.76, 3.2, 27.08], [4.13, 2.4, 24.9], [-1.42, 4.01, 22.81], [2.76, 3.21, 20.51]], "relaxed_positions_A": [[4.16, 0.79, 7.09], [1.36, 0.79, 7.1], [2.76, 3.22, 7.1], [-0.0, 3.19, 8.14], [2.76, 1.59, 9.28], [5.51, 0.0, 9.76], [1.38, 2.39, 11.47], [-1.38, 2.39, 11.47], [2.76, 0.0, 11.47], [0.0, 0.0, 13.16], [-0.0, 3.19, 13.68], [2.75, 1.6, 14.35], [-1.4, 3.99, 15.9], [1.39, 3.99, 15.9], [0.0, 1.58, 15.9], [2.76, 1.59, 17.9], [5.52, 0.0, 18.25], [0.0, 3.19, 18.46], [-0.0, 0.01, 31.34], [-0.01, 1.6, 29.24], [4.13, 0.81, 27.11], [0.0, 0.01, 24.96], [-0.01, 1.57, 22.84], [4.16, 0.79, 20.52], [1.37, 2.4, 31.34], [1.37, 3.99, 29.24], [-0.01, 3.2, 27.11], [1.38, 2.4, 24.93], [1.41, 4.01, 22.84], [0.0, 3.19, 20.83], [2.75, 0.01, 31.34], [2.75, 1.6, 29.24], [1.37, 0.81, 27.11], [2.76, 0.02, 24.93], [2.75, 1.6, 22.68], [1.37, 0.8, 20.52], [-1.38, 2.4, 31.34], [-1.39, 3.99, 29.24], [2.75, 3.2, 27.11], [4.13, 2.39, 24.93], [-1.42, 4.01, 22.83], [2.76, 3.21, 20.52]], "largest_force_eV_per_A": 0.009}, "run_times": ["structure search with the learned potential PET-MAD and D3 (42 atoms): 124 s on 16 vCPUs (AMD EPYC).", "r²SCAN+rVV10 relaxation of a slab in our DFT code, 4 runs (18 to 42 atoms): 24 to 160 s each on 16 vCPUs (AMD EPYC, Intel Xeon).", "r²SCAN+rVV10 single point of a slab in our DFT code, 4 runs (18 to 42 atoms): 29 to 146 s each on 16 vCPUs (AMD EPYC).", "r²SCAN+rVV10 relaxation of a slab in our DFT code (18 atoms): 71 s on 16 vCPUs (AMD EPYC).", "r²SCAN+rVV10 single point of a slab in our DFT code (18 atoms): 86 s on 16 vCPUs (AMD EPYC)."]}